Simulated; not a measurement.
{"formula": "NiSn3", "space_group": "P6_3/m", "property": "relaxed structure and formation energy", "method": {"name": "r²SCAN", "program": "dft", "known_error": "On alloys and other crystals with few anions or none in our tests, it missed measured formation enthalpies by 0.05 eV per atom and volumes by 1.5% on average. Its competing phases and elements may have used any of our builds. Put on one zero, their energies agreed within 0.13 meV per atom in nine of ten, but about one magnetic run in fifty ended in another state."}, "notes": ["A learned potential took the relaxation's first steps, and DFT finished it. No distortion of lower symmetry was looked for, except any that an order of spins or orbitals brings, so the crystal may be unstable against one.", "The values with spin–orbit coupling rest on a further run, with no atom moved. All the others leave it out.", "The hull is built from a list of measured and predicted phases of these elements, in the same method. Most of those were relaxed by a learned potential and then loosely by DFT, which in a few left the potential's cell as it was.", "In our tests the cohesive energies of 22 transition metals missed by 0.4 eV per atom on average, and a compound carries its elements' errors in proportion.", "The states at the Fermi level are averaged over about 0.1 eV.", "The formation energy is relative to ferromagnetic fcc Ni and grey Sn.", "r²SCAN puts grey tin, the reference for Sn, about 0.1 eV per atom too far below white tin, the metal (against the real difference in Mehl et al., arXiv:2010.07168). So a metal's formation energy can be about 0.1 eV too high for each Sn atom, as our fit to measured intermetallics also finds, with a wide scatter. That changes its energy above the hull only where elemental Sn is a competing phase."], "values": {"formation_energy_eV_per_atom": 0.064, "energy_above_hull_meV_per_atom": 169, "cohesive_energy_eV_per_atom": 3.54, "band_gap_eV": 0.0, "states_at_fermi_level_per_eV_per_atom": 0.35, "unenhanced_sommerfeld_coefficient_mJ_per_K2_per_mol_of_atoms": 0.82, "density_g_per_cm3": 7.9, "volume_Å3_per_atom": 21.8, "magnetic_order": "none", "formation_energy_with_spin_orbit_eV_per_atom": 0.069, "band_gap_with_spin_orbit_eV": 0.0, "states_at_fermi_level_with_spin_orbit_per_eV_per_atom": 0.35, "dimensions_of_bonding": 3, "is_polar": false, "nearest_neighbours_Å": {"Ni–Sn": 2.72}, "neighbours": {"Ni": "9 Sn (3 at 2.72 and 6 at 2.81 Å) [tricapped trigonal prism]", "Sn": "3 Ni (1 at 2.72 and 2 at 2.81 Å) and 8 Sn (2 at 3.13, 4 at 3.17 and 2 at 3.42 Å)"}, "shortest_distances_of_other_pairs_Å": {"Ni–Ni": 3.98}, "lowest_mixture_of_other_formulas": [{"formula": "NiSn", "space_group": "P6_3/mmc", "share_of_atoms": 0.5, "formation_energy_eV_per_atom": -0.21}, {"formula": "Sn", "share_of_atoms": 0.5}], "energy_above_that_mixture_meV_per_atom": 169}, "structure": {"cell": {"a": 7.109, "c": 3.984}, "sites": [["Ni", "2c", "1/3", "2/3", 0.25], ["Sn", "6h", 0.3763, 0.0695, 0.25]], "relaxed_in": "r²SCAN", "before_relaxation": {"source": "a calculated one from the Open Quantum Materials Database", "space_group": "P6_3/m", "cell": {"a": 7.187, "c": 4.011}, "sites": [["Ni", "2c", "1/3", "2/3", 0.25], ["Sn", "6h", 0.3767, 0.0726, 0.25]]}}, "notes_on_the_results": {"notes": ["Another structure of this formula, one built by analogy with a form of CoSn₃, in space group Cmce, lies 83 meV per atom below the crystal. That structure has a formation energy of −0.020 eV per atom and 21.3 Å³ per atom, and is listed with 16 atoms in its primitive cell. On its own mesh of k-points, that structure's gap is zero in r²SCAN.", "No lower state came from starting with parallel or opposed spins."]}, "run_times": {"relaxation_and_ground_state": ["The learned potential PET-OMat, first guess at the structure, which DFT may not use (8 atoms): 12 s on 4 vCPUs (AMD EPYC).", "r²SCAN single point, 11 runs: from 3 s (8 atoms, 225 k-points, light settings) to 38 s (16 atoms, 180 k-points, spin-polarised, light settings) on 4 vCPUs, summing to 2.4 min.", "r²SCAN single point (8 atoms, 225 k-points, spin-polarised, light settings): 2 s on one H100 GPU.", "r²SCAN single point (8 atoms, 637 k-points): 6 s on 16 vCPUs (Intel Xeon).", "r²SCAN relaxation, 2 runs (8 atoms): 11 s (243 k-points, 6 steps) and 17 s (637 k-points, 4 steps) on 4 vCPUs.", "r²SCAN single point with band energies (8 atoms, 360 k-points, bands at 186 k-points): 21 s on 4 vCPUs (Intel Xeon 6975P-C).", "r²SCAN single point with density of states (8 atoms, 128 k-points, 1,024-point k-mesh for the density of states): 8 s on 4 vCPUs (Intel Xeon 6975P-C).", "r²SCAN+SOC single point with density of states (8 atoms, 128 k-points, 1,024-point k-mesh for the density of states): 4 s on one H100 GPU.", "Together these used 16 vCPU-minutes and 6 s of an H100."]}}